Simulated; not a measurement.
{"formula": "Ag2Ta4O11", "space_group": "R-3c", "property": "point defect", "of": {"defect": "W on Ta's site", "site": ["Ta", "6b", 0, 0, 0]}, "method": {"name": "r²SCAN supercell at one k-point, searched from several starting structures in PBEsol, relaxed in VASP, given its energies by single points in our DFT code, corrected for its size, and set against HSE06's band edges", "program": "VASP 6.6.1 for the supercells' structures, with our DFT code for their energies, our DFT code for the band edges and the permittivity, and pydefect 0.10.1 for the correction", "known_error": "Twenty donors' levels were 0.15 eV from measured ones on average, but the seven deeper than 0.1 eV were 0.4 off and the worst 1.4; formation energies were 0.5 eV off for Schottky and Frenkel pairs, nearly all in halides, and a like calculation of neutral oxygen vacancies was 0.8 eV off. All those tests but the oxygen vacancies' had VASP's energies for the supercells, and not our DFT code's. The cells weren't relaxed again in our DFT code, which would usually change the energies only slightly. A capture's relaxation and emission peak are more sensitive to that."}, "notes": ["Where W has a partly filled d or f shell, its levels are less sure, since r²SCAN misplaces such a shell.", "Spin–orbit coupling is left out, though it is strong in the 5d shell of W, so any level or spin that involves that shell is less sure.", "The remaining notes are on the crystal's structure and ground state.", "r²SCAN puts Cu's and Ag's filled d levels too high, so such a compound's gap is typically 0.8 to 1.5 eV too narrow, and can close."], "caution": "Some of these results are doubtful; see the notes after them.", "structure": {"cell": {"a": 6.213, "c": 36.957}, "sites": [["Ag", "12c", 0, 0, 0.1707], ["Ta", "6b", 0, 0, 0], ["Ta", "18e", 0.3635, 0, 0.25], ["O", "12c", 0, 0, 0.0932], ["O", "18e", 0.752, 0, 0.25], ["O", "36f", 0.0347, 0.2768, 0.531]], "relaxed_in": "r²SCAN", "starting_structure": "a calculated one from the Materials Project"}, "values": {"host_band_gap_eV": 4.13, "stable_charges": [1, 0, -1, -2], "transition_levels": [{"charges": "+1/0", "above_valence_band_eV": 3.33, "below_conduction_band_eV": 0.8}, {"charges": "0/-1", "above_valence_band_eV": 3.51, "below_conduction_band_eV": 0.62}, {"charges": "-1/-2", "above_valence_band_eV": 3.75, "below_conduction_band_eV": 0.38}], "formation_energy_with_fermi_level_at_valence_band_top_eV": {"+1": -1.32, "0": 2.01, "-1": 5.52, "-2": 9.27}, "formation_energy_with_fermi_level_in_mid_gap_eV": 0.75, "growth_for_these_energies": {"chemical_potentials_from_elements_at_0_K_eV": {"W": -6.91, "Ta": -8.55}, "in_equilibrium_with": ["elemental Ag", "solid Ta₂O₅ (structure by analogy)", "solid Ta₁₂WO₃₃ (structure by analogy)"]}, "unpaired_electrons": {"+1": 0, "0": 1, "-1": 2, "-2": 3}, "capture_of_a_carrier": {"charge_before": 0, "captures": "hole", "zero_phonon_line_eV": 3.33, "relaxation_energy_eV": 0.71, "mean_phonon_energy_meV": 87, "huang_rhys_factor": null, "classical_barrier_to_nonradiative_capture_eV": null, "emission_peak_if_radiative_eV": 2.62, "emission_width_at_300_K_eV": 0.61}}, "ground_state": {"method": "r²SCAN", "program": "our DFT code", "energy_above_hull_meV_per_atom": 0, "magnetic_order": "none"}, "notes_on_the_results": {"notes": ["Charges from +1 to −3 were calculated, in a supercell of 102 atoms whose images lie 10.8 Å apart. There, at one mean-value k-point, away from Γ, VASP relaxed 16 defect structures with PBEsol, and then, with r²SCAN, the best at each charge that the defect held. A relaxation stops, often at its first step in the second functional, once it is predicted to gain under 4 meV more in the first or 8 meV in the second, and that gain is counted. One that runs out of steps may have up to 50 meV left. The size correction (after Kumagai and Oba) uses a static permittivity of 59 to 107 by axis. Of two sites it is on the one that is lowest at a charge of +1, by 0.16 eV in PBEsol. Its other charges were started only there, and on another site its levels may differ.", "Aligned by the mean electrostatic potential, HSE06's valence-band top lies 0.83 eV below r²SCAN's, and its conduction-band bottom 0.47 eV above r²SCAN's, whose gap is 2.83 eV with the supercell's settings. These values leave out spin–orbit coupling, which narrows the ground state's gap by 0.04 eV. Unless it is said below, a deep level stays put while those edges move, so its depth changes by that edge's shift.", "The formation energies and levels are from single points in our DFT code with r²SCAN, at the same k-point, on the structures that VASP relaxed: the perfect cell's and the defect's at charges of +1, 0, −1, −2 and −3. The elements' energies are our DFT code's too, as the chemical potentials are. The structures, the spins, the orbitals that decide which states count and the relaxation that follows a capture are VASP's. So are r²SCAN's own gap and band edges above, and the energy by which the perfect crystal traps a carrier, which therefore compares only roughly with the energies here.", "At a charge of +1, it has 6 O at 1.92 Å, where Ta had 6 O at 1.99 Å. At a charge of 0, with one unpaired electron and 82% of the atoms' spin on one W, it has 6 O at 1.97 Å, where Ta had 6 O at 1.99 Å. At a charge of −1, with two unpaired electrons and 76% of the atoms' spin on one W, it has 6 O at 1.98 to 2.03 Å, where Ta had 6 O at 1.99 Å. At a charge of −2, with three unpaired electrons and 69% of the atoms' spin on one W, it has 6 O at 2.03 Å, where Ta had 6 O at 1.99 Å.", "By these energies the crystal can't form from O₂ at 1000 K and 1 bar (−1.10 eV for O), so the growth that needs the least of that gas is taken, whether or not it is the best.", "At a charge of 0 the defect can capture a hole from the valence-band top, which frees 3.33 eV. The atoms then move, by 1.8 amu^½ Å in mass-weighted distance, and give 0.71 eV to phonons, so the emission peaks at 2.62 eV. Of that relaxation, 0.29 eV is the correction for the cell's size, mostly for the ions' polarisation beyond it. The motion and its forces are only those within the cell. By the forces that set off that motion, the phonons' mean energy is 87 meV. That makes the band 0.59 eV wide at half its height in the cold, and 0.61 eV at 300 K. The classical barrier to capture and the Huang–Rhys factor are too sensitive to the small forces that were left on the initial structure to be given. Any error in HSE06's gap passes into these energies. Stiff modes rule the phonons' mean energy, so a Huang–Rhys factor made from it would be a lower bound. This isn't the light of a transition within W's own d or f shells, which wasn't calculated. The hole is taken from its band's edge, though by this method it first traps itself in this crystal, by 0.73 eV, which would lower the zero-phonon line by as much. In our tests in GaN, this method's emission peaks were 0.15 to 0.9 eV too low.", "These numbers aren't settled, and are only for information. With the Fermi level at the valence-band top, the formation energy came out at 15.52 eV at a charge of −3.", "With the Fermi level less than 1.32 eV above the valence-band top its energy is below zero, so it would form until it had pushed the Fermi level back.", "The level (−1/−2) lies inside r²SCAN's own conduction band, and would leave the gap if it moved with that edge to HSE06's. The charges 0 and −1 are stable by 0.12 eV at most, which is within this method's error, so they may not all be stable. Each charge's spin was chosen at a k-point that splits degenerate levels, and in PBEsol unless another came close there, so a higher one may be the true one. Only the nearest neighbours are listed, so longer bonds may be left out. In such a compound of Ta, HSE06's gap may be too wide as well as too narrow, and the levels' depths err with it. The edges' error also passes into the formation energies of charged states, and of those with a shallow or localised carrier."]}, "run_times": {"this_property": ["Our DFT code, r²SCAN single point (34 atoms, 32 k-points): 22 s on 4 vCPUs (Intel Xeon Platinum 8259CL).", "Our DFT code, HSE06 single point with band energies (34 atoms, 32 k-points, bands at 2 k-points): 96 s on 16 vCPUs (AMD EPYC).", "Our DFT code, r²SCAN single point with band energies (34 atoms, 50 k-points, bands at 4 k-points): 31 s on 4 vCPUs (Intel Xeon Platinum 8124M).", "Our DFT code, r²SCAN DFPT Γ-point phonons, permittivity and Born charges with their ground state (34 atoms, 49 k-points, further k-points of its own for the field's response): 2.8 min on 16 vCPUs (AMD EPYC).", "pydefect, finite-size charge corrections, 21 runs: 2 to 4 s each on 4 vCPUs, summing to 49 s.", "Our DFT code, r²SCAN single point, 6 runs (102 atoms, 1 k-point): from 20 s to 2.1 min (spin-polarised) on 4 vCPUs (Intel Xeon), summing to 7.2 min.", "Its runs, timed or not, include those on the perfect crystal, and any on an element, but not those behind its hull of competing phases."]}}